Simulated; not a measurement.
{"formula": "Cr2PtN", "space_group": "Pmmn", "property": "altermagnetism and spin splitting", "method": {"name": "r²SCAN", "program": "dft", "known_error": "Its classing of a given order agreed with a second analysis for all 137 antiferromagnets in our tests, so it is as sure as the calculated order and structure."}, "notes": ["The values leave out spin–orbit coupling.", "The remaining notes are on the crystal's structure and ground state.", "r²SCAN can give a metal moments that are too large, or that the real one lacks, and can choose the wrong order."], "values": {"is_altermagnet": false, "largest_spin_moment_within_a_sphere_μB": 2.41}, "structure": {"origin_choice": 2, "cell": {"a": 2.827, "b": 4.028, "c": 8.235}, "sites": [["Cr", "2a", 0.25, 0.25, 0.0939], ["Cr", "2a", 0.25, 0.25, 0.7465], ["Pt", "2a", 0.25, 0.25, 0.4105], ["N", "2b", 0.25, 0.75, 0.0809]], "relaxed_in": "r²SCAN", "starting_structure": "a calculated one from the Alexandria database"}, "ground_state": {"method": "r²SCAN", "program": "dft", "energy_above_hull_meV_per_atom": 174, "magnetic_order": "antiferromagnetic"}, "notes_on_the_results": {"notes": ["In the calculated order, spins are opposed in all of the Cr1–Cr2 pairs at 2.79 Å and in none of the Cr1–Cr1 pairs at 2.83 Å. An element's sites are numbered as they come in the structure. The real crystal's pattern can be another.", "It isn't an altermagnet, since a translation takes one spin's atoms to the other's, which makes the two spins' bands the same at every k-point. None of the orders that were searched is one.", "The remaining notes are on the crystal's structure and ground state.", "The crystal's relaxation began in space group P2_1/m with 8 atoms in the primitive cell, and ended within 0.03 Å of the higher symmetry of space group Pmmn."]}}